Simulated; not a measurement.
{"formula": "Ga27As26N", "space_group": "P1", "property": "surface energy and band edges", "of": {"face": "(1 0 -1)", "terminations": ["Ga, with Ga8As9 at 0.31 Å beneath it as cut", "Ga9As8N, with Ga at 1.71 Å beneath it as cut"]}, "method": {"name": "r²SCAN on a slab", "program": "dft", "known_error": "In our r²SCAN tests on ten faces, ionisation energies were 0.8 eV too low on average and up to 1.7 (MgO and ZnO), and seven faces' affinities 0.4 eV off on average and up to 1.2; the surface energy is untested."}, "notes": ["The cut breaks 8.5 Ga–As (2.43 to 2.50 Å) and 0.5 Ga–N (2.06 Å) bonds per nm², for the two new faces together.", "The slab's two sides differ, so its energy and stress are their means, and any pair of numbers is in the order of the terminations.", "The slab is bare and stoichiometric. A learned potential (PET-OMat) chose its cut and starting positions, from which r²SCAN relaxed it, with its middle held. A reconstruction may have been missed."], "values": {"mean_surface_energy_J_per_m2": 0.71, "ionisation_energy_eV": [5.09, 5.05], "electron_affinity_eV": [4.42, 4.38], "mean_tensile_surface_stress_averaged_over_directions_N_per_m": 0.5, "outer_atoms_move_out_from_slab_middle_A": [{"Ga": -0.7}, {"Ga": {"least": -0.56, "greatest": -0.36}, "N": -0.51, "As": 0.28}]}, "structure": {"cell": {"a": 6.882, "b": 13.181, "c": 14.335, "alpha": 67.9, "beta": 85.42, "gamma": 85.01}, "sites": [["Ga", "1a", 0, 0, 0], ["Ga", "1a", 0.0177, 0.1609, 0.4059], ["Ga", "1a", 0.0405, 0.0774, 0.6989], ["Ga", "1a", 0.1148, 0.2237, 0.1156], ["Ga", "1a", 0.1475, 0.2975, 0.8168], ["Ga", "1a", 0.1812, 0.3713, 0.5194], ["Ga", "1a", 0.2198, 0.4449, 0.2231], ["Ga", "1a", 0.2599, 0.5225, 0.9256], ["Ga", "1a", 0.2938, 0.5942, 0.6295], ["Ga", "1a", 0.3386, 0.6636, 0.334], ["Ga", "1a", 0.3704, 0.7435, 0.0373], ["Ga", "1a", 0.4067, 0.8224, 0.7366], ["Ga", "1a", 0.4372, 0.8952, 0.4421], ["Ga", "1a", 0.482, 0.9686, 0.1477], ["Ga", "1a", 0.5194, 0.041, 0.8449], ["Ga", "1a", 0.573, 0.1292, 0.5289], ["Ga", "1a", 0.605, 0.1901, 0.2831], ["Ga", "1a", 0.6293, 0.2587, 0.9705], ["Ga", "1a", 0.6667, 0.3339, 0.6692], ["Ga", "1a", 0.7044, 0.3786, 0.3759], ["Ga", "1a", 0.7416, 0.4822, 0.0754], ["Ga", "1a", 0.7755, 0.5571, 0.7779], ["Ga", "1a", 0.8087, 0.6281, 0.4793], ["Ga", "1a", 0.8485, 0.6998, 0.1887], ["Ga", "1a", 0.8888, 0.7797, 0.8882], ["Ga", "1a", 0.9213, 0.8525, 0.5898], ["Ga", "1a", 0.9612, 0.9253, 0.2972], ["As", "1a", 0.0252, 0.804, 0.0298], ["As", "1a", 0.0615, 0.8817, 0.7291], ["As", "1a", 0.0897, 0.9627, 0.4333], ["As", "1a", 0.1371, 0.0294, 0.1391], ["As", "1a", 0.1745, 0.1032, 0.8408], ["As", "1a", 0.2103, 0.1797, 0.5378], ["As", "1a", 0.2466, 0.2488, 0.259], ["As", "1a", 0.2868, 0.3262, 0.9562], ["As", "1a", 0.3226, 0.3991, 0.6586], ["As", "1a", 0.368, 0.4664, 0.363], ["As", "1a", 0.3983, 0.5482, 0.066], ["As", "1a", 0.4342, 0.6257, 0.7666], ["As", "1a", 0.4671, 0.6983, 0.4716], ["As", "1a", 0.5096, 0.7718, 0.1768], ["As", "1a", 0.5456, 0.8452, 0.8783], ["As", "1a", 0.5833, 0.927, 0.577], ["As", "1a", 0.6216, 0.9983, 0.2883], ["As", "1a", 0.6572, 0.0671, 0.9875], ["As", "1a", 0.6947, 0.1435, 0.6832], ["As", "1a", 0.7669, 0.2855, 0.1136], ["As", "1a", 0.8032, 0.3612, 0.8104], ["As", "1a", 0.836, 0.4308, 0.5079], ["As", "1a", 0.8742, 0.5021, 0.2193], ["As", "1a", 0.9155, 0.5848, 0.917], ["As", "1a", 0.9494, 0.6567, 0.6188], ["As", "1a", 0.9932, 0.7295, 0.3248], ["N", "1a", 0.7264, 0.2146, 0.3984]], "relaxed_in": "r²SCAN", "starting_structure": "a calculated one from the Open Quantum Materials Database", "slab": {"atoms": 162, "thickness_A": 17.9, "surface_cell": {"a": 13.18, "b": 16.39, "gamma": 68.6}}}, "ground_state": {"method": "r²SCAN", "program": "dft", "energy_above_hull_meV_per_atom": 28, "magnetic_order": "none"}, "notes_on_the_results": {"notes": ["HSE06 wasn't run on this slab, and so gives no band edges, but it gives the crystal a gap of 1.07 eV.", "Another cut of this face gives 0.7 J/m², as the mean of its two sides.", "The remaining notes are on the crystal's structure and ground state.", "At its size, the gap in r²SCAN is typically 20 to 40% too narrow, by our tests, and can be under half the real one."]}, "run_times": {"this_property": ["The learned potential PET-OMat, first guess at the structure, which DFT may not use (54 atoms): 14 s on 4 vCPUs (AMD EPYC).", "The learned potential PET-OMat, screening and relaxations of candidate slabs, 5 runs (at most 128 atoms): from 1.7 min (1 face) to 13 min (12 faces) on 16 vCPUs, summing to 24 min.", "r²SCAN single point, 26 runs: from 44 s (54 atoms, 30 k-points) to 9.1 min (162 atoms, 20 k-points, cell with vacuum) on 16 vCPUs, summing to 1.7 h.", "r²SCAN single point, 2 runs (54 atoms, 36 k-points): 8.3 to 8.8 min each on 4 vCPUs (Intel Xeon).", "r²SCAN single point, 5 runs: from 5.7 min (216 atoms, 9 k-points, cell with vacuum) to 20 min (216 atoms, 20 k-points, cell with vacuum) on 32 vCPUs, summing to 68 min.", "r²SCAN relaxation in a fixed cell (108 atoms, 4 k-points, cell with vacuum, 4 steps): 7 s on one H100 GPU.", "r²SCAN relaxation in a fixed cell, 3 runs (4 k-points, cell with vacuum, 5 steps): from 1.7 min (108 atoms) to 2.9 min (162 atoms) on 16 vCPUs (AMD EPYC), summing to 7.1 min.", "r²SCAN single point with band energies, 4 runs: from 20 s (54 atoms, 12 k-points, bands at 1 k-point) to 8.4 min (162 atoms, 6 k-points, bands at 14 k-points, cell with vacuum) on 16 vCPUs (AMD EPYC), summing to 18 min.", "HSE06 single point (54 atoms, 4 k-points): 1.7 min on 32 vCPUs (AMD EPYC).", "Together these used 78 vCPU-hours and 7 s of an H100.", "These runs were for 10 cuts of its faces together."]}}